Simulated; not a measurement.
{"reaction": "[Pt(H₂O)₄]²⁺ + C₂H₇NO ⇌ [Pt(C₂H₇NO)(H₂O)₂]²⁺ + 2 H₂O", "what": "Binding of C₂H₇NO, to give Pt(II) with 1 × ethanolamine, at a net charge of +2", "ligand": {"name": "ethanolamine", "as_a_neutral_molecule": "C₂H₇NO", "SMILES_without_its_movable_protons,_and_with_its_donors_numbered": "[NH2:1]CC[O-:2]"}, "about": "An equilibrium in water at 25 °C and infinite dilution, of the sort that decides what wet etches, cleans and polishes dissolve and keep in solution. A complex here has one central atom, and is given in its lowest form found, with whatever number of bound waters that has. Ions and ligands are crossed to fill series, so many of these species would really precipitate, polymerise or react further, or form too slowly to be seen, and none of that is considered.", "series": ["Binding of C₂H₇NO, to give M(II) with 1 × ethanolamine, at a net charge of +2", "Binding of L, with a charge of 0, to give Pt(II) with 1 × L, at a net charge of +2", "Binding of C₂H₇NO, to give Pt(II) with n × ethanolamine, at a net charge of +2"], "method": {"solvent": "There are two models of the water, both inside a continuum. The fuller one gives each solute 12 explicit outer waters, beyond any that are bound to its centre. The other has no outer waters. The continuum has no hydrogen bonds, and hydrates small or highly charged ions too weakly, so without outer waters a reaction that neutralises charge is often too favourable by many powers of ten.", "structures": "The learned potential OrbMol-v2, with a cheap continuum and corrections from DFT, searched the number of bound waters, the donors, the protons' places, the shape and the conformation. The lowest forms were then relaxed in B3LYP-D4 by PySCF, in C-PCM water with SMD's radii, with def2-SVP on H to F, def2-TZVP on heavier atoms (less the main groups' f functions), and diffuse functions on N, chalcogens and halogens. They were ranked by their free energy in ωB97M-V, the main method, less 8 kJ/mol for each bound water, which is our estimate of its gain from outer waters. The lowest was given outer waters, as were any close second and any likely form with one or two more bound waters, which may last only among outer ones. The lowest of those was then taken, by that method and the potential's vibrations, or by DFT's own where those were in doubt. It's used in every method. The model with no outer waters uses the form from which that cluster was begun, which needn't be its own lowest. Except under its clusters, a species is described below as it is with no outer waters.", "outer_waters": "The learned potential searched about 250 arrangements of the outer waters on that form, and B3LYP-D4 relaxed the whole of the likeliest cluster in which the solute keeps its protons and ligands. Its vibrations are from one-sided differences of DFT's forces, less the potential's estimate of their anharmonic error. A solute X has the chemical potential of X(H₂O)₁₂, less that of (H₂O)₁₂ at a twelfth of the liquid's concentration. One minimum so stands for the liquid's many arrangements. Bound waters may come off as it relaxes, which leaves more than 12 outer ones, and those further ones are subtracted at water's own chemical potential. The solute's conformation isn't searched again among the waters, so it may keep an inner hydrogen bond that they would really open. A free ligand, or an ion with only water's ligands, usually has the mean of two or three independent searches. Any CCSD(T) value with outer waters is ωB97M-V's, plus what CCSD(T) changes in the reaction without them, in which each proton is for this counted as H₃O⁺ less H₂O. There is none if a species has another form among the waters.", "free_energies": "All methods share the terms for nuclear motion: a rigid rotor with B3LYP-D4's unscaled harmonic vibrations, from differences of its forces, with Grimme's free-rotor entropy for modes under about 100 cm⁻¹. Small imaginary wavenumbers, which waters' nearly free turns often give, count as real. The terms include the spin's multiplicity and the symmetry number, which for a complex and its clusters is that of its donors on the nearest ideal polyhedron, halved if it's chiral and its ligand isn't. A linear complex has the whole molecule's, if that is larger. Other forms, conformers and orbital degeneracy aren't counted. Solutes are at 1 mol/L, and water is the pure liquid.", "energies": "Final energies are single points by PySCF, in the def2-TZVPD basis with density fitting, in SMD's continuum of water at 25 °C, with SMD18's radii for Br and I and at least 2 Å for each metal. Elements past Kr have def2's scalar-relativistic core potentials, and there is no other relativity, no spin–orbit coupling and no counterpoise correction. The second continuum is C-PCM, with 1.2 times the van der Waals radii (1.32 Å for H, and at least 2.4 Å for metals) and no surface tensions. The values in a vacuum are on the same structures. There most ions with two or more negative charges don't bind their last electrons, which only the basis holds in. CCSD(T) is a composite estimate of its basis limit in a vacuum, with ωB97M-V's solvation energy added: Hartree–Fock in quadruple zeta, MP2's correlation extrapolated from triple and quadruple zeta (both by PySCF), and Psi4's DLPNO-CCSD(T) less its local MP2 in triple zeta, with its normal cut-offs, but for a tight one on pairs and looser ones on triples. The bases are jun-cc-pV(n+d)Z for H, B to F and Al to Cl, cc-pwCVnZ for the d block, and aug-cc-pwCVnZ less its highest diffuse shell for the heavier p block, with core potentials from Cu on. The d block's outer cores and the heavier p block's d shells are correlated, and other cores are frozen. On 14 small reactions of ours, the local approximation was 0.014 eV (0.6% of their mean size) from canonical CCSD(T) on average, and at most 0.04 eV (3%), and bound every complex a little too weakly.", "water": "With outer waters, a water molecule's chemical potential is the step from (H₂O)₁₂ to (H₂O)₁₃, by the means of about 16 searches of each. Without them, it's that of one molecule in the continuum, at 55.34 mol/L.", "properties": "Charges, spins and Wiberg's bond orders are of ωB97M-V's orbitals in SMD, in intrinsic atomic orbitals that are built on the free atoms' Hartree–Fock orbitals. The frontier levels are that calculation's too, where the lowest empty one is often a diffuse state, and the dipole is about the centre of mass.", "tests": "Of 464 species that were searched again with twice the starts, 13 came out over 14 kJ/mol lower with outer waters, which is 2.5 powers of ten in a constant, and 13 as much higher. The largest fall was 25 kJ/mol. Of 925 searches of outer waters on ions that had several, 1 ended over 25 kJ/mol above their middle one, or the lower of two. Such a stray is left out, but wouldn't be noticed in a complex with a ligand, which nearly always has only one. In 189 reactions with no outer waters, ωB97M-V/def2-QZVPPD was 2.9 kJ/mol from the main method on average (4.2% of their free energies' mean size). In 189 reactions with no outer waters, ωB97M-V by Psi4 was 0.9 kJ/mol from the main method on average (1.3% of their free energies' mean size).", "runs": "The runs below include those on rival forms, whose warnings needn't apply to the forms that are used."}, "results": [{"model": "with 12 outer waters", "equation": "[Pt(H₂O)₄]²⁺ + C₂H₇NO ⇌ [Pt(C₂H₇NO)(H₂O)₂]²⁺ + 2 H₂O", "known_error": "Against 553 binding constants that were measured, or follow from measured constants, ωB97M-V's values with 12 outer waters were 2.5 powers of ten off on average (50% of their mean size), with a mean error of +1.8. The other methods' average misses were: PBE0-D3(BJ) 3.3, r²SCAN-D4 2.9, CCSD(T) 2.5 (on 131). Between like-charged cases that differ only in the ion or the ligand, the 2741 changes were off by 67% of their measured mean size, and 92% of the 1754 of a power of ten or more had the right sign. Within one oxidation state, the 2708 changes were off by 67% of their measured mean size, and 92% of the 1736 of a power of ten or more had the right sign. The check of ωB97M-V, whose marks were 2 powers of ten, 50% and 85%, was missed. For the 172 with a ligand that we class, like this one, as binding by two donors, the mean error was +2.3, with a standard deviation of 1.8. For the 78 with this case's charges, the mean error was +2.4, with a standard deviation of 1.8. Too few have this ion or this ligand to give an error for those.", "scatter": "Independent searches of one solute's outer waters scatter by about 6 kJ/mol, which here is a standard deviation of about 1.3 in the value.", "log₁₀ K of binding": {"ωB97M-V": 13.5, "PBE0-D3(BJ)": 14.8, "r²SCAN-D4": 14.3, "CCSD(T)": 15.8}, "agreement": "The 4 methods agree in sign, and span 2.3, or 17% of ωB97M-V's value. They share the structures and the model of the water, whose errors aren't in that spread."}, {"model": "with no outer waters", "equation": "[Pt(H₂O)₄]²⁺ + C₂H₇NO ⇌ [Pt(C₂H₇NO)(H₂O)₂]²⁺ + 2 H₂O", "known_error": "Against 553 binding constants that were measured, or follow from measured constants, ωB97M-V's values with no outer waters were 9.3 powers of ten off on average (185% of their mean size), with a mean error of +9.3. The other methods' average misses were: PBE0-D3(BJ) 10.0, r²SCAN-D4 10.1, LC-ωPBE-D3(BJ) 10.4, CCSD(T) 9.1 (on 188). Between like-charged cases that differ only in the ion or the ligand, the 2741 changes were off by 121% of their measured mean size, and 93% of the 1754 of a power of ten or more had the right sign. Within one oxidation state, the 2708 changes were off by 120% of their measured mean size, and 93% of the 1736 of a power of ten or more had the right sign. The check of ωB97M-V, whose marks were 2 powers of ten, 50% and 85%, was missed. For the 172 with a ligand that we class, like this one, as binding by two donors, the mean error was +9.8, with a standard deviation of 4.6. For the 78 with this case's charges, the mean error was +4.3, with a standard deviation of 3.5. Too few have this ion or this ligand to give an error for those.", "log₁₀ K of binding": {"ωB97M-V": 18.5, "PBE0-D3(BJ)": 19.7, "r²SCAN-D4": 19.3, "LC-ωPBE-D3(BJ)": 19.9, "CCSD(T)": 20.7}, "agreement": "The 5 methods agree in sign, and span 2.2, or 12% of ωB97M-V's value. They share the structures and the model of the water, whose errors aren't in that spread.", "in_another_continuum": {"ωB97M-V in C-PCM": 22.4}}], "free_energy's_parts_kJ_per_mol": {"ωB97M-V energy in a vacuum": -182.5, "ωB97M-V SMD solvation": 86.9, "B3LYP-D4 nuclear motion, with spin and symmetry": -9.9, "total with no outer waters": -105.5, "ωB97M-V change to the model with outer waters": 28.2, "total with 12 outer waters": -77.3}, "species": [{"species": "[Pt(H₂O)₄]²⁺", "spin": "singlet", "spins_tried": ["singlet"], "coordination_number": 4, "shape": "square planar", "bonds_to_the_centre": [{"donor": "H₂O", "B3LYP-D4_lengths_Å": [2.039, 2.04, 2.04, 2.041], "ωB97M-V_bond_orders": [0.38, 0.38, 0.38, 0.38]}], "ωB97M-V_charges_e": {"Pt": 0.98, "H₂O, on average": 0.25}, "most_positive_proton": {"on": "O", "ωB97M-V_charge_e": 0.46, "B3LYP-D4_bond_length_Å": 0.976}, "ωB97M-V_levels_eV": {"highest filled": -10.311, "lowest empty": 0.051}, "ωB97M-V_dipole_D": 0.65, "ωB97M-V_SMD_solvation_energy_kJ_per_mol": -997.2, "CCSD_T1_diagnostic": 0.0139, "B3LYP-D4_zero_point_energy_kJ_per_mol": 272.6, "B3LYP-D4_symmetric_stretch_of_the_bonds_to_the_centre_cm⁻¹": 499, "symmetry_number": 8, "searched": {"relaxations by the learned potential": 264, "constitutions ranked by DFT": 3, "forms that DFT began to relax": 5}, "its_clusters_with_outer_waters": [{"hydrogen_bonds_given_to_the_outer_waters": 8, "hydrogen_bonds_taken_from_them": 1, "ωB97M-V_charge_on_them_e": 0.76, "B3LYP-D4_bonds_to_the_centre_Å": {"H₂O": [2.037, 2.038, 2.044, 2.045]}, "ωB97M-V_chemical_potential_less_that_with_no_outer_waters_kJ_per_mol": -75.3}, {"hydrogen_bonds_given_to_the_outer_waters": 8, "hydrogen_bonds_taken_from_them": 2, "ωB97M-V_charge_on_them_e": 0.74, "B3LYP-D4_bonds_to_the_centre_Å": {"H₂O": [2.038, 2.041, 2.043, 2.046]}, "ωB97M-V_chemical_potential_less_that_with_no_outer_waters_kJ_per_mol": -69.6}, {"hydrogen_bonds_given_to_the_outer_waters": 8, "hydrogen_bonds_taken_from_them": 2, "ωB97M-V_charge_on_them_e": 0.74, "B3LYP-D4_bonds_to_the_centre_Å": {"H₂O": [2.037, 2.042, 2.043, 2.05]}, "ωB97M-V_chemical_potential_less_that_with_no_outer_waters_kJ_per_mol": -62.2}]}, {"species": "C₂H₇NO", "spin": "singlet", "the_ligands'_movable_protons_are_on": {"alcohol O": 1}, "most_positive_proton": {"on": "O", "ωB97M-V_charge_e": 0.397, "B3LYP-D4_bond_length_Å": 0.97}, "ωB97M-V_most_negative_donor's_charge_e": -0.72, "ωB97M-V_levels_eV": {"highest filled": -9.259, "lowest empty": 1.244}, "ωB97M-V_dipole_D": 1.69, "ωB97M-V_SMD_solvation_energy_kJ_per_mol": -39.8, "CCSD_T1_diagnostic": 0.0097, "B3LYP-D4_zero_point_energy_kJ_per_mol": 255.5, "symmetry_number": 1, "searched": {"relaxations by the learned potential": 132, "constitutions ranked by DFT": 2, "forms that DFT began to relax": 4}, "its_clusters_with_outer_waters": [{"hydrogen_bonds_given_to_the_outer_waters": 1, "hydrogen_bonds_taken_from_them": 3, "ωB97M-V_charge_on_them_e": -0.17, "ωB97M-V_chemical_potential_less_that_with_no_outer_waters_kJ_per_mol": 5.1}, {"hydrogen_bonds_given_to_the_outer_waters": 2, "hydrogen_bonds_taken_from_them": 3, "ωB97M-V_charge_on_them_e": -0.16, "ωB97M-V_chemical_potential_less_that_with_no_outer_waters_kJ_per_mol": 7.3}, {"hydrogen_bonds_given_to_the_outer_waters": 1, "hydrogen_bonds_taken_from_them": 2, "ωB97M-V_charge_on_them_e": -0.12, "ωB97M-V_chemical_potential_less_that_with_no_outer_waters_kJ_per_mol": 11.8}]}, {"species": "[Pt(C₂H₇NO)(H₂O)₂]²⁺", "spin": "singlet", "spins_tried": ["singlet"], "coordination_number": 4, "shape": "square planar", "opposite_each_other": ["H₂O and alcohol OH of C₂H₇NO", "H₂O and amine N of C₂H₇NO"], "bonds_to_the_centre": [{"donor": "amine N of C₂H₇NO", "B3LYP-D4_lengths_Å": [2.025], "ωB97M-V_bond_orders": [0.53]}, {"donor": "alcohol OH of C₂H₇NO", "B3LYP-D4_lengths_Å": [2.041], "ωB97M-V_bond_orders": [0.38]}, {"donor": "H₂O", "B3LYP-D4_lengths_Å": [2.049, 2.09], "ωB97M-V_bond_orders": [0.36, 0.3]}], "ωB97M-V_charges_e": {"Pt": 0.89, "C₂H₇NO": 0.64, "H₂O, on average": 0.23}, "the_ligands'_movable_protons_are_on": {"alcohol O, bound to the centre": 1}, "most_positive_proton": {"on": "O", "ωB97M-V_charge_e": 0.458, "B3LYP-D4_bond_length_Å": 0.976}, "ωB97M-V_levels_eV": {"highest filled": -10.088, "lowest empty": 0.316}, "ωB97M-V_dipole_D": 3.61, "ωB97M-V_SMD_solvation_energy_kJ_per_mol": -888.5, "CCSD_T1_diagnostic": 0.0138, "B3LYP-D4_zero_point_energy_kJ_per_mol": 407.2, "symmetry_number": 1, "searched": {"relaxations by the learned potential": 352, "constitutions ranked by DFT": 17, "forms that DFT began to relax": 8}, "other_forms": [{"form": "[Pt(C₂H₇NO)(H₂O)₃]²⁺", "spin": "singlet", "shape": "square planar", "donors": {"amine N of C₂H₇NO": 1, "H₂O": 3}, "the_ligands'_movable_protons_are_on": {"alcohol O": 1}, "free_energy_above_it_with_no_outer_waters_kJ_per_mol": {"ωB97M-V": 9.4, "PBE0-D3(BJ)": 5.2, "r²SCAN-D4": 3.6, "LC-ωPBE-D3(BJ)": 10.7}}], "B3LYP-D4_harmonic_wavenumbers_cm⁻¹": "68 102 105 153 166 188 214 288 326 437 462 480 517 575 608 649 683 756 797 852 869 898 985 1046 1058 1169 1191 1253 1291 1323 1385 1442 1449 1465 1574 1586 1605 3090 3094 3159 3172 3437 3502 3686 3702 3703 3753 3770", "B3LYP-D4_atoms_Å": "Pt 0.000 0.000 0.000; N 1.915 0.660 0.026; C 2.122 1.591 -1.124; C 0.911 2.483 -1.236; O -0.247 1.578 -1.271; H 2.586 -0.116 -0.020; H 2.090 1.145 0.916; H 2.244 0.983 -2.029; H 3.029 2.192 -0.966; H 0.912 3.066 -2.166; H 0.803 3.145 -0.365; O 0.412 -1.593 1.220; O -1.986 -0.647 -0.071; H -1.080 2.073 -1.150; H -0.240 -2.315 1.132; H 0.413 -1.346 2.164; H -2.561 -0.164 0.551; H -2.397 -0.543 -0.948", "forms_compared_with_outer_waters": {"about": "Each is from its own search, and as DFT left it. Their free energies are by ωB97M-V and the learned potential's vibrations, and are unsure by about 10 kJ/mol. ", "forms": [{"form": "[Pt(C₂H₇NO)(H₂O)₂]²⁺", "spin": "singlet", "shape": "square planar", "donors": {"amine N of C₂H₇NO": 1, "alcohol OH of C₂H₇NO": 1, "H₂O": 2}, "the_ligands'_movable_protons_are_on": {"alcohol O, bound to the centre": 1}, "free_energy_kJ_per_mol": 0}, {"form": "[Pt(C₂H₇NO)(H₂O)₃]²⁺", "spin": "singlet", "shape": "square planar", "donors": {"amine N of C₂H₇NO": 1, "H₂O": 3}, "the_ligands'_movable_protons_are_on": {"alcohol O": 1}, "free_energy_kJ_per_mol": 15}]}, "its_clusters_with_outer_waters": [{"hydrogen_bonds_given_to_the_outer_waters": 7, "hydrogen_bonds_taken_from_them": 1, "ωB97M-V_charge_on_them_e": 0.57, "B3LYP-D4_bonds_to_the_centre_Å": {"amine N of C₂H₇NO": [2.033], "alcohol OH of C₂H₇NO": [2.045], "H₂O": [2.04, 2.08]}, "ωB97M-V_chemical_potential_less_that_with_no_outer_waters_kJ_per_mol": -50.8}], "the_first_cluster's_B3LYP-D4_atoms_Å": "Pt 0.000 0.000 0.000; N 1.958 0.373 0.401; C 2.525 1.216 -0.686; C 1.493 2.249 -1.073; O 0.259 1.524 -1.339; H 2.503 -0.508 0.486; H 2.015 0.867 1.304; H 2.754 0.563 -1.538; H 3.454 1.700 -0.348; H 1.778 2.792 -1.985; H 1.311 2.962 -0.255; O -0.118 -1.542 1.331; O -2.005 -0.338 -0.440; H -0.554 2.188 -1.401; H -1.060 -1.758 1.621; H 0.376 -1.320 2.179; H -2.574 0.012 0.306; H -2.322 0.085 -1.288; O -0.318 0.338 -3.848; H 0.086 0.739 -3.050; H -0.048 0.911 -4.582; O -2.760 0.779 -2.737; H -1.973 0.590 -3.309; H -3.536 0.427 -3.200; O 1.564 1.753 3.082; H 0.664 2.122 2.937; H 1.992 2.325 3.736; O -2.526 -2.079 2.253; H -3.013 -2.720 1.712; H -2.997 -1.224 2.128; O -3.313 0.508 1.727; H -2.594 1.063 2.101; H -4.045 1.137 1.535; O 1.208 -0.887 3.515; H 1.347 0.096 3.463; H 0.709 -1.044 4.331; O -1.057 2.143 2.260; H -0.695 1.608 1.521; H -1.522 2.888 1.813; O -5.094 2.551 1.131; H -5.631 2.483 0.325; H -5.710 2.840 1.823; O -1.704 3.055 -1.595; H -2.092 3.347 -0.732; H -2.336 2.418 -1.991; O 3.644 -2.149 3.243; H 2.769 -1.735 3.438; H 3.616 -3.017 3.673; O -2.677 3.868 0.824; H -2.760 4.829 0.923; H -3.584 3.502 0.952; O 3.471 -2.085 0.509; H 3.559 -2.208 1.487; H 2.896 -2.808 0.217"}], "run_times": ["a search by a learned potential (OrbMol-v2, with a cheap continuum), with single points by B3LYP-D4 in C-PCM water in PySCF, 3 runs (3 to 13 atoms): 18 to 68 s each on 8 vCPUs (AMD EPYC, Intel Xeon).", "relaxation of the likeliest forms by B3LYP-D4 in C-PCM water, in PySCF, 3 runs (3 to 13 atoms): 17 to 214 s each on 4 vCPUs (AMD EPYC, Intel Xeon).", "a search by a learned potential (OrbMol-v2, with a cheap continuum), with single points and forces by B3LYP-D4 in C-PCM water in PySCF, 3 runs (13 to 24 atoms): 95 to 464 s each on 8 vCPUs (AMD EPYC, Intel Xeon).", "vibrations by B3LYP-D4 in C-PCM water, in PySCF, 4 runs (3 to 13 atoms): 5 to 333 s each on 4 vCPUs (AMD EPYC, Intel Xeon).", "def2-TZVPD single points in PySCF, in four functionals in SMD water, and in ωB97M-V also in C-PCM and a vacuum, 11 runs (3 to 21 atoms): 11 to 466 s each on 4 vCPUs (AMD EPYC, Intel Xeon).", "relaxation of the likeliest forms by B3LYP-D4 in C-PCM water, in PySCF, 2 runs (13 to 21 atoms): 69 to 332 s each on 8 vCPUs (AMD EPYC).", "a search of outer waters by a learned potential (OrbMol-v2, with a cheap continuum), 8 runs (47 to 57 atoms): 425 to 1,045 s each on 32 vCPUs (AMD EPYC, Intel Xeon).", "relaxation with outer waters by B3LYP-D4 in C-PCM water, in PySCF, 8 runs (47 to 57 atoms): 501 to 1,220 s each on 16 vCPUs (AMD EPYC, Intel Xeon).", "vibrations with outer waters by B3LYP-D4 in C-PCM water, in PySCF, 11 runs (47 to 54 atoms): 1,120 to 2,146 s each on 32 vCPUs (AMD EPYC, Intel Xeon).", "def2-TZVPD single points in PySCF, in three functionals in SMD water, 8 runs (47 to 57 atoms): 525 to 1,186 s each on 16 vCPUs (AMD EPYC, Intel Xeon).", "vibrations by B3LYP-D4 in C-PCM water, in PySCF, 2 runs (18 to 21 atoms): 204 to 424 s each on 16 vCPUs (AMD EPYC, Intel Xeon)."]}